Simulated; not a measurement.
{"material": "amorphous SiO₂/largely crystalline HfO₂ with an oxide layer of 50% Dy and 50% Ra", "family": "dipole layers between amorphous silica and largely crystalline hafnia", "design": {"dopant": "Dy", "codopant": "Ra", "share": 50}, "added_cations_1e14_per_cm2": {"Dy": 3.63, "Ra": 3.63}, "method": "Learned potentials made this structure. NEP89 quenched the two films, and PET-MAD relaxed them, and then, with every mass set to 25 u, melted the middle of the stack at 5000 K, held it at 3200 K for 4.5 ps, cooled it to 1400 K in 9 ps and then to 100 K, and relaxed it. r²SCAN in our DFT code at 500 eV (PAW, Γ point, dipole correction) then relaxed it for up to 12 steps, towards 0.12 eV/Å. Atoms tagged 0 stayed where the potentials put them, and those tagged 2 moved as one body. The undoped stacks' and crystalline oxides' values were calculated beforehand in our DFT code, with the same PAW files. A threshold shift is the vacuum step of a blank, which is the same stack with a layer of HfO₂, less this stack's. The learned potential is poor for open 4f shells, so it melted Y in place of Dy, and only the DFT relaxation tells the two apart. There Dy is trivalent, with its 4f electrons held in the core, so their levels are left out of the gap.", "check_against_measurements": "This method missed its check: for six elements, differences between mean shifts were 0.32 V off, where 0.25 was allowed and predicting no change gives 0.44. That supports a large change's direction, and not its size. The other quantities are unchecked. Measured with Dy alone, in other stacks: about −0.25 V from a 1 nm cap, of which an unknown share reached the interface (Van Elshocht et al., Journal of Vacuum Science and Technology B 27, 209, 2009). No measured shift was compared for Ra.", "limits": "There is no silicon channel, gate metal or fixed charge, and the layer was put at the interface by hand. The potentials have no explicit long-range electrostatics. PET-MAD's energies favour large dipoles more than r²SCAN's do, so it probably exaggerates differences between layers. The slab's free faces can set its gap. The melt's height is fixed by an assumed volume for each oxide, which the added thickness mostly repeats.", "note": "This is one small glass. Its step scatters from glass to glass by 0.6 to 1.2 V, depending on the layer, so only the mean of many is a prediction. A state's shares are as our DFT code divides it among the atoms, and another division would give other shares.", "caution": "Some of these results are doubtful; see the notes after them.", "zero_of_the_shifts": "The blank only adds HfO₂ to HfO₂, which should shift nothing, yet its vacuum step lies 0.26 ± 0.05 V from that of the stack with no layer, for an unknown cause. So the zero of these shifts is unsure by about that much, and those from the blank were mostly more negative than the measured ones.", "threshold_shift_of_all_cells_V": {"mean": -0.805, "standard_error": 0.084, "cells": 126, "mean_from_the_stack_with_no_layer": -0.534}, "r2SCAN": {"vacuum_step_hafnia_less_silica_eV": -1.149, "slab_gap_eV": 3.631, "highest_filled_state_shares": {"O": 0.93, "Si": 0.03, "Hf": 0.0, "Dy": 0.0, "Ra": 0.03}, "lowest_empty_state_shares": {"O": 0.42, "Si": 0.0, "Hf": 0.56, "Dy": 0.0, "Ra": 0.02}, "threshold_shift_V": -0.473, "largest_force_left_eV_per_angstrom": 0.084, "dopants": {"Dy": {"effective_coordination_number": 5.43, "oxygen_bond_angstrom": 2.261, "share_of_its_oxygens_on_Si": 0.53, "share_of_its_oxygens_on_Hf": 0.53}, "Ra": {"effective_coordination_number": 6.2, "oxygen_bond_angstrom": 2.85, "share_of_its_oxygens_on_Si": 0.5, "share_of_its_oxygens_on_Hf": 0.58}}, "Si_O_Si_bridges": 40, "oxygens_on_one_Si": 16, "O_O_bonds": 0}, "structure_from_the_learned_potentials": {"cell_angstrom": [10.5, 10.5, 29.0], "elements": "O Si O Si O O O Si Si Si Si O O O O O O O Si O O O O O O O O Si Si O O O Si Si Si Si O O O O O Si O Si Si O O Si O O O Si Si Si O O Si O O O O O O O O O O Si Si O O Si O O O O Hf O Hf O Hf O O O O O O O Hf O O O O Hf O Hf Hf Hf Hf Hf O O O O O O O O Hf Hf O O O O O O O O Hf Hf O O Hf O Hf O O Hf O Hf O Hf O O Hf O Hf O Hf Hf O Hf O O O Dy O O O O Dy O Ra O Ra Dy Ra O Dy O Ra O", "tags": "111000110111011110001100110111010010110011110001111000000001000001000001122112111111121221121221221122221211112111222112122222222112112122121122111111111111111111", "positions_angstrom": [[0.524, 4.892, 11.673], [2.666, 7.769, 15.464], [10.344, 2.891, 10.165], [8.991, 2.382, 6.173], [5.299, 9.043, 7.073], [9.316, 6.219, 5.087], [5.254, 2.994, 12.09], [0.622, 2.768, 15.138], [4.609, 7.704, 7.656], [0.426, 8.288, 13.441], [9.374, 1.912, 10.981], [1.831, 10.489, 10.154], [9.418, 9.768, 7.435], [10.083, 9.323, 14.332], [6.939, 5.608, 9.486], [0.937, 8.884, 12.021], [4.258, 5.11, 9.524], [3.86, 3.095, 7.961], [1.38, 1.75, 6.532], [6.755, 5.609, 5.08], [1.799, 7.752, 14.099], [4.906, 7.554, 9.266], [10.026, 8.776, 5.086], [5.055, 3.831, 5.821], [6.963, 7.612, 13.392], [8.322, 1.329, 9.944], [8.08, 2.36, 7.527], [5.468, 6.14, 9.918], [0.342, 4.439, 10.141], [2.901, 6.598, 19.562], [10.437, 7.407, 7.285], [8.832, 2.548, 12.384], [5.292, 5.45, 5.754], [2.692, 6.386, 6.104], [2.738, 0.999, 9.26], [8.342, 5.941, 8.713], [5.521, 6.309, 11.549], [9.684, 5.399, 9.47], [0.071, 2.704, 6.446], [8.96, 0.892, 5.469], [1.809, 4.375, 9.442], [5.126, 1.962, 10.81], [9.982, 6.997, 13.291], [0.526, 9.802, 10.769], [9.948, 10.167, 5.937], [8.339, 5.241, 7.272], [8.464, 3.611, 5.254], [7.268, 1.694, 8.789], [10.103, 0.494, 11.479], [0.692, 4.252, 14.444], [6.081, 2.53, 9.541], [4.161, 2.634, 6.439], [5.199, 0.071, 7.588], [8.218, 5.172, 5.653], [0.951, 0.298, 5.934], [2.693, 2.35, 5.767], [10.4, 7.28, 5.654], [2.547, 5.174, 7.198], [3.906, 0.121, 8.566], [10.278, 8.852, 9.687], [8.208, 7.57, 8.554], [5.4, 6.366, 7.12], [3.919, 6.022, 5.07], [6.625, 0.3, 8.295], [1.715, 1.569, 8.096], [3.501, 2.008, 10.312], [4.995, 1.237, 6.461], [9.597, 8.398, 8.285], [3.162, 4.442, 8.525], [3.12, 7.67, 6.998], [1.366, 6.71, 5.253], [6.605, 6.16, 12.849], [3.231, 2.313, 19.256], [1.891, 9.694, 23.926], [1.892, 6.196, 23.93], [10.429, 7.809, 18.239], [3.58, 4.451, 19.803], [1.889, 2.694, 23.926], [4.358, 9.684, 17.012], [8.159, 5.802, 19.942], [4.621, 1.048, 19.808], [10.071, 4.973, 17.781], [7.249, 1.006, 14.289], [5.42, 6.107, 20.234], [7.591, 8.201, 18.656], [4.296, 4.446, 21.916], [4.856, 7.793, 17.767], [9.546, 4.452, 21.915], [3.042, 7.945, 23.501], [5.763, 9.642, 20.307], [3.577, 9.889, 18.951], [9.549, 7.944, 21.917], [7.07, 5.427, 17.336], [3.038, 0.944, 23.498], [6.817, 0.947, 22.113], [1.254, 6.241, 18.249], [0.456, 9.694, 22.396], [5.707, 6.196, 22.4], [4.444, 7.875, 19.677], [9.207, 7.624, 19.778], [9.543, 0.951, 21.914], [1.571, 4.446, 22.112], [9.582, 9.698, 23.864], [9.58, 2.699, 23.866], [2.026, 4.402, 18.603], [9.584, 6.196, 23.872], [9.523, 2.497, 15.582], [0.247, 6.128, 20.237], [9.73, 5.098, 13.257], [9.73, 4.336, 19.753], [6.821, 4.447, 22.11], [8.619, 5.099, 14.98], [0.259, 2.759, 20.284], [6.085, 9.561, 15.982], [4.292, 0.946, 21.916], [7.143, 6.196, 23.929], [4.333, 9.697, 23.874], [6.816, 3.05, 15.972], [6.684, 1.028, 16.251], [8.288, 0.946, 23.498], [1.436, 2.45, 16.486], [4.333, 6.194, 23.869], [8.292, 7.945, 23.5], [1.576, 7.945, 22.11], [3.039, 4.444, 23.5], [7.14, 2.698, 23.927], [6.823, 7.944, 22.112], [5.703, 2.697, 22.4], [7.142, 9.695, 23.927], [7.546, 10.071, 19.08], [0.897, 1.699, 13.975], [5.704, 9.695, 22.401], [8.29, 0.29, 17.333], [9.276, 9.706, 19.981], [0.453, 2.696, 22.397], [8.174, 3.386, 18.756], [8.29, 4.446, 23.5], [1.567, 0.945, 22.109], [8.498, 4.06, 16.647], [0.455, 6.197, 22.4], [4.742, 4.514, 18.192], [6.64, 4.69, 19.188], [4.298, 7.952, 21.919], [4.33, 2.696, 23.868], [2.666, 9.274, 16.091], [6.862, 3.218, 13.574], [2.127, 6.697, 16.54], [5.547, 0.499, 11.231], [5.974, 0.805, 18.35], [5.846, 5.25, 13.986], [3.449, 2.935, 16.969], [4.164, 7.404, 15.006], [8.312, 7.893, 15.93], [5.574, 2.94, 20.249], [5.14, 9.449, 13.096], [9.456, 0.831, 13.845], [0.564, 0.844, 18.491], [4.529, 1.129, 16.294], [5.078, 5.78, 16.163], [7.824, 5.127, 12.408], [3.155, 4.597, 12.946], [3.779, 4.288, 15.437]]}, "structure_after_r2SCAN": {"cell_angstrom": [10.5, 10.5, 29.0], "elements": "O Si O Si O O O Si Si Si Si O O O O O O O Si O O O O O O O O Si Si O O O Si Si Si Si O O O O O Si O Si Si O O Si O O O Si Si Si O O Si O O O O O O O O O O Si Si O O Si O O O O Hf O Hf O Hf O O O O O O O Hf O O O O Hf O Hf Hf Hf Hf Hf O O O O O O O O Hf Hf O O O O O O O O Hf Hf O O Hf O Hf O O Hf O Hf O Hf O O Hf O Hf O Hf Hf O Hf O O O Dy O O O O Dy O Ra O Ra Dy Ra O Dy O Ra O", "tags": "111000110111011110001100110111010010110011110001111000000001000001000001122112111111121221121221221122221211112111222112122222222112112122121122111111111111111111", "positions_angstrom": [[0.57, 4.834, 11.597], [2.717, 7.522, 15.244], [10.345, 2.851, 10.071], [8.991, 2.382, 6.173], [5.299, 9.043, 7.073], [9.316, 6.219, 5.087], [5.285, 2.954, 12.025], [0.676, 2.588, 14.965], [4.609, 7.704, 7.656], [0.426, 8.098, 13.353], [9.403, 1.889, 10.939], [1.843, 10.453, 10.129], [9.418, 9.768, 7.435], [10.171, 9.16, 14.285], [6.929, 5.604, 9.455], [0.911, 8.78, 11.959], [4.245, 5.109, 9.522], [3.86, 3.095, 7.961], [1.38, 1.75, 6.532], [6.755, 5.609, 5.08], [1.801, 7.462, 13.915], [4.9, 7.543, 9.258], [10.026, 8.776, 5.086], [5.055, 3.831, 5.821], [7.09, 7.453, 13.289], [8.271, 1.354, 9.967], [8.08, 2.36, 7.527], [5.464, 6.126, 9.905], [0.343, 4.4, 10.079], [2.961, 6.34, 19.325], [10.437, 7.407, 7.285], [8.944, 2.534, 12.359], [5.292, 5.45, 5.754], [2.692, 6.386, 6.104], [2.736, 0.995, 9.259], [8.342, 5.941, 8.713], [5.507, 6.266, 11.526], [9.686, 5.382, 9.443], [0.071, 2.704, 6.446], [8.96, 0.892, 5.469], [1.797, 4.345, 9.386], [5.107, 1.943, 10.758], [9.94, 6.84, 13.209], [0.55, 9.754, 10.744], [9.948, 10.167, 5.937], [8.339, 5.241, 7.272], [8.464, 3.611, 5.254], [7.247, 1.702, 8.783], [10.097, 0.44, 11.397], [0.704, 4.089, 14.318], [6.038, 2.54, 9.476], [4.161, 2.634, 6.439], [5.199, 0.071, 7.588], [8.218, 5.172, 5.653], [0.951, 0.298, 5.934], [2.693, 2.35, 5.767], [10.4, 7.28, 5.654], [2.547, 5.174, 7.198], [3.906, 0.121, 8.566], [10.302, 8.813, 9.662], [8.208, 7.57, 8.554], [5.4, 6.366, 7.12], [3.919, 6.022, 5.07], [6.625, 0.3, 8.295], [1.715, 1.569, 8.096], [3.47, 2.032, 10.291], [4.995, 1.237, 6.461], [9.597, 8.398, 8.285], [3.162, 4.442, 8.525], [3.12, 7.67, 6.998], [1.366, 6.71, 5.253], [6.654, 6.03, 12.757], [3.302, 2.03, 19.021], [1.935, 9.393, 23.677], [1.936, 5.895, 23.681], [10.488, 7.512, 17.994], [3.621, 4.182, 19.57], [1.933, 2.392, 23.677], [4.415, 9.401, 16.769], [8.227, 5.516, 19.725], [4.688, 0.768, 19.565], [10.132, 4.702, 17.55], [7.292, 0.83, 14.082], [5.477, 5.832, 20.007], [7.64, 7.946, 18.46], [4.34, 4.145, 21.668], [4.901, 7.506, 17.528], [9.589, 4.15, 21.666], [3.085, 7.643, 23.253], [5.817, 9.352, 20.07], [3.627, 9.606, 18.718], [9.593, 7.642, 21.668], [7.112, 5.18, 17.156], [3.082, 0.643, 23.25], [6.86, 0.645, 21.864], [1.325, 5.966, 18.022], [0.499, 9.393, 22.148], [5.75, 5.894, 22.152], [4.513, 7.608, 19.433], [9.268, 7.334, 19.532], [9.586, 0.649, 21.665], [1.615, 4.145, 21.863], [9.626, 9.397, 23.616], [9.624, 2.397, 23.617], [2.052, 4.125, 18.419], [9.628, 5.894, 23.623], [9.577, 2.281, 15.411], [0.31, 5.84, 20.002], [9.725, 4.918, 13.133], [9.812, 4.026, 19.507], [6.864, 4.146, 21.862], [8.58, 4.84, 14.806], [0.309, 2.443, 20.046], [6.142, 9.31, 15.748], [4.336, 0.644, 21.667], [7.187, 5.894, 23.68], [4.377, 9.396, 23.625], [6.843, 2.798, 15.83], [6.738, 0.763, 16.045], [8.331, 0.645, 23.249], [1.497, 2.23, 16.297], [4.377, 5.892, 23.621], [8.336, 7.644, 23.252], [1.62, 7.644, 21.861], [3.082, 4.142, 23.251], [7.183, 2.396, 23.678], [6.867, 7.643, 21.863], [5.746, 2.396, 22.151], [7.186, 9.393, 23.678], [7.654, 9.819, 18.849], [0.95, 1.529, 13.793], [5.748, 9.393, 22.152], [8.363, -0.007, 17.09], [9.388, 9.413, 19.739], [0.497, 2.395, 22.148], [8.228, 3.113, 18.55], [8.334, 4.145, 23.251], [1.611, 0.644, 21.861], [8.54, 3.81, 16.472], [0.499, 5.896, 22.152], [4.784, 4.245, 17.981], [6.698, 4.418, 18.978], [4.342, 7.65, 21.67], [4.373, 2.394, 23.62], [2.695, 9.023, 15.878], [6.907, 3.089, 13.485], [2.247, 6.432, 16.342], [5.492, 0.467, 11.124], [6.054, 0.521, 18.128], [5.908, 5.109, 13.884], [3.518, 2.672, 16.739], [4.212, 7.197, 14.764], [8.365, 7.623, 15.751], [5.651, 2.63, 20.02], [5.279, 9.312, 12.995], [9.508, 0.646, 13.743], [0.764, 0.456, 18.257], [4.577, 0.846, 16.09], [5.116, 5.566, 15.983], [7.834, 4.995, 12.247], [3.18, 4.558, 12.793], [3.832, 4.073, 15.258]]}, "notes_on_the_results": {"known_limit": "Where our DFT code holds a lanthanide's 4f shell in the core, it uses pslibrary's PAW files with an added f projector. That projector was set by agreement with VASP, so a repeat in VASP isn't wholly independent. "}, "run_times": ["melt and quench of 2 cells with the learned potential PET-MAD, 64 runs (162 atoms): 3,016 to 5,166 s each on 4 vCPUs (AMD EPYC, Intel Xeon).", "r²SCAN relaxation in our DFT code, 126 runs (162 atoms): 286 to 3,027 s each on 16 vCPUs (AMD EPYC, Intel Xeon).", "HSE06 single point in our DFT code, 4 runs (162 atoms): 567 to 840 s each on 16 vCPUs (AMD EPYC)."]}